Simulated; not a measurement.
{"formula": "GaGeSe3", "space_group": "P-31m", "property": "phonon spectrum", "method": {"name": "harmonic phonons by finite displacements in r²SCAN+rVV10", "program": "The DFT code for the forces and phonopy 4.13 for the interpolation, with our own scripts for the force constants and sums", "known_error": "In our tests of r²SCAN on insulators without moments, the highest optical frequency at Γ, without any longitudinal shift, was typically 1.3% from the measured one (91 crystals) and the entropy at 298 K 1.2% (62), with nine in ten within about 6 and 4%, but one soft polar mode was 30% too low."}, "notes": ["The force constants are from frozen waves at 4 distinct wavevectors, on a superlattice that is at least 12 Å across.", "The LO–TO splitting is from Born charges and ε∞ found by perturbation theory with r²SCAN.", "The sums over the modes are given whether or not the crystal survives to each temperature, and leave out anharmonicity and thermal expansion.", "An instability between the calculated wavevectors could be missed, as could a weak one to a uniform strain.", "The Debye temperature is that of a Debye spectrum with the same mean frequency, and can lie far from the usual one, which rests on the sound waves.", "The dispersion's lines are in the reciprocal axes of the conventional cell, and run from Γ up to the wave that doubles the primitive cell. A point with * is interpolated, which is least sure for the lowest branches, and can make a real mode imaginary. At ζ = 0 the longitudinal modes have their shift for that direction."], "caution": "Some of these results are doubtful; see the notes after them.", "structure": {"cell": {"a": 6.398, "c": 6.702}, "sites": [["Ga", "2c", "1/3", "2/3", 0], ["Ge", "2e", 0, 0, 0.1751], ["Se", "6k", 0.3606, 0, 0.2487]], "relaxed_in": "r²SCAN+rVV10", "starting_structure": "a calculated one from the Alexandria database"}, "values": {"has_imaginary_modes": false, "highest_frequency_cm-1": 325, "optical_frequencies_at_gamma_cm-1": [67, 74, 74, 76, 106, 106, 117, 117, 120, 120, 141, 141, 142, 147, 147, 148, 154, 158, 158, 192, 200, 243, 282, 282, 289, 289, 322], "frequencies_at_zone_boundary_cm-1": {"A": [16, 16, 40, 68, 70, 70, 80, 107, 107, 116, 116, 117, 117, 140, 140, 140, 147, 147, 151, 152, 162, 162, 196, 198, 253, 282, 282, 290, 290, 321], "M": [46, 46, 72, 72, 77, 78, 100, 101, 106, 110, 117, 121, 121, 123, 126, 142, 143, 152, 154, 161, 168, 176, 182, 201, 222, 283, 285, 300, 303, 325], "L": [50, 50, 71, 74, 77, 81, 97, 102, 106, 113, 116, 119, 120, 121, 130, 140, 143, 147, 154, 163, 167, 173, 178, 201, 223, 284, 284, 299, 300, 325]}, "dispersion_cm-1": {"(ζ, 0, 0)": {"ζ = 0": [0, 0, 0, 67, 74, 74, 76, 106, 106, 117, 120, 120, 132, 141, 141, 142, 147, 148, 155, 158, 158, 178, 192, 200, 243, 282, 282, 289, 301, 322], "ζ = 1/4*": [16, 42, 64, 64, 72, 85, 90, 99, 103, 108, 115, 123, 123, 127, 130, 141, 149, 150, 156, 159, 174, 177, 190, 201, 227, 283, 284, 294, 302, 323], "ζ = 1/2": [46, 46, 72, 72, 77, 78, 100, 101, 106, 110, 117, 121, 121, 123, 126, 142, 143, 152, 154, 161, 168, 176, 182, 201, 222, 283, 285, 300, 303, 325]}, "(ζ, ζ, 0)": {"ζ = 0": [0, 0, 0, 67, 74, 74, 76, 106, 106, 117, 120, 120, 132, 141, 141, 142, 147, 148, 155, 158, 158, 178, 192, 200, 243, 282, 282, 289, 301, 322], "ζ = 1/3*": [53, 53, 62, 72, 73, 73, 96, 96, 116, 120, 120, 125, 127, 127, 131, 134, 140, 140, 153, 153, 176, 176, 182, 201, 224, 282, 282, 302, 302, 325], "ζ = 1/2": [46, 46, 72, 72, 77, 78, 100, 101, 106, 110, 117, 121, 121, 123, 126, 142, 143, 152, 154, 161, 168, 176, 182, 201, 222, 283, 285, 300, 303, 325]}, "(0, 0, ζ)": {"ζ = 0": [0, 0, 0, 67, 74, 74, 76, 106, 106, 117, 117, 120, 120, 141, 141, 142, 147, 147, 148, 155, 158, 158, 195, 200, 251, 282, 282, 289, 289, 322], "ζ = 1/4*": [11, 11, 28, 68, 72, 72, 78, 107, 107, 117, 117, 119, 119, 140, 140, 141, 147, 147, 151, 153, 160, 160, 195, 199, 252, 282, 282, 289, 289, 321], "ζ = 1/2": [16, 16, 40, 68, 70, 70, 80, 107, 107, 116, 116, 117, 117, 140, 140, 140, 147, 147, 151, 152, 162, 162, 196, 198, 253, 282, 282, 290, 290, 321]}}, "density_of_states": {"bin_width_cm-1": 20, "percent_of_modes": [0, 2, 4, 10, 8, 13, 13, 13, 9, 4, 3, 3, 0, 0, 11, 3, 3]}, "mean_frequency_cm-1": 153, "mean_frequency_by_element_cm-1": {"Ga": 127, "Ge": 209, "Se": 143}, "debye_temperature_of_the_mean_frequency_K": 294, "widest_gap_cm-1": 29, "branch_groups": [{"branches": 24, "range_cm-1": [0, 201], "kinetic_energy_percent": {"Se": 65, "Ga": 24, "Ge": 11}}, {"branches": 1, "range_cm-1": [222, 253], "kinetic_energy_percent": {"Se": 68, "Ge": 18, "Ga": 14}}, {"branches": 4, "range_cm-1": [282, 303], "kinetic_energy_percent": {"Ge": 57, "Se": 41}}, {"branches": 1, "range_cm-1": [321, 325], "kinetic_energy_percent": {"Ge": 92}}], "zero_point_energy_meV_per_atom": 28.5, "vibrational_free_energy_meV_per_atom": {"50 K": 28, "100 K": 23, "200 K": 1, "298 K": -32, "600 K": -176, "1000 K": -427}, "vibrational_entropy_J_per_K_mol_atoms": {"50 K": 4.8, "100 K": 13.7, "200 K": 27.5, "298 K": 36.7, "600 K": 53.6, "1000 K": 66.2}, "isochoric_heat_capacity_J_per_K_mol_atoms": {"50 K": 8.8, "100 K": 16.9, "200 K": 22.2, "298 K": 23.6, "600 K": 24.6, "1000 K": 24.8}, "isochoric_specific_heat_at_298_K_J_per_g_K": 0.311, "mean_on_site_force_constant_N_per_m": {"Ga": 77, "Ge": 233, "Se": 115}, "rms_displacement_along_one_axis_at_298_K_Å": {"Ga": 0.129, "Ge": 0.108, "Se": 0.113}, "rms_displacement_along_one_axis_at_0_K_Å": {"Ga": 0.05, "Ge": 0.042, "Se": 0.044}, "rms_displacement_by_axis_at_298_K_Å": {"Ga": {"c": 0.165, "perpendicular to c": 0.107}, "Ge": {"c": 0.137, "perpendicular to c": 0.089}, "Se": {"c": 0.138, "perpendicular to c": 0.098}}}, "ground_state": {"method": "r²SCAN+rVV10", "program": "dft", "energy_above_hull_meV_per_atom": 69, "magnetic_order": "none"}, "notes_on_the_results": {"notes": ["The optical frequencies at Γ are without the shift of the longitudinal modes, which takes none above the highest.", "The zone's boundary is listed only where a wave doubles the cell. The softest mode there has 62% of its kinetic energy on Se, 20% on Ga and 19% on Ge, and moves the atoms mostly perpendicular to c.", "The displacements are rough, since they rest on long waves that slide layers, chains or molecules past one another.", "The remaining notes are on the crystal's structure and ground state.", "At its size, the gap in r²SCAN+rVV10 is typically 20 to 40% too narrow, by our tests, and can be under half the real one."]}, "run_times": {"this_property": ["r²SCAN+rVV10 single point, 31 runs: from 9 s (10 atoms, 216 k-points) to 91 s (20 atoms, 108 k-points) on 16 vCPUs, summing to 26 min.", "r²SCAN DFPT permittivity and Born charges with their ground state (10 atoms, 5×5×5 k-mesh, 7×7×7 k-mesh for the density and further k-points of its own for the field's response): 85 s on 16 vCPUs (Intel Xeon).", "phonopy, phonon spectrum and thermal properties from given force constants (10 atoms): 2 s on 4 vCPUs (AMD EPYC).", "phonopy, phonon density of states from given force constants (10 atoms): 2 s on 4 vCPUs (AMD EPYC).", "phonopy, phonon dispersion from given force constants (10 atoms): 2 s on 4 vCPUs (AMD EPYC).", "Together these used 7.4 vCPU-hours."]}}